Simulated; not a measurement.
{"formula": "Hf2Ru3Sb2", "space_group": "R3m", "property": "Seebeck coefficient against doping and temperature", "of": {"carriers": "holes"}, "method": {"name": "Boltzmann equation at a constant relaxation time, on r²SCAN's bands with spin–orbit coupling", "program": "The DFT code and BoltzTraP2 26.3.1", "known_error": "In our tests on 18 doped crystals with gaps under 1 eV in r²SCAN, it missed 76 measured coefficients by 24 μV/K in the median, and nine in ten by under 100."}, "notes": ["BoltzTraP2 interpolated the bands from 273 k-points that symmetry leaves distinct, and misses further points near the edges by about 2 meV.", "In an intermetallic compound of a transition metal, HSE06 can make the gap far too wide.", "Each mass is that of one parabolic band with as many holes and the same conductivity or Seebeck coefficient. Those are of the holes alone, and count the undoped crystal's own among them.", "The values without an axis are for grains of all orientations side by side.", "While one sign of carrier conducts, the coefficient depends on how the relaxation time changes with energy, and not on its length. The second set of values has scattering in proportion to the density of states, which in doped crystals missed measurements by more, nearly always falling short, and sometimes had the wrong sign.", "The highest power factor is sought among the dopings of 10¹⁷ to 10²¹ per cm³ that give the coefficient the carriers' own sign, and leave the Fermi level within 0.5 eV of the gap.", "Doping only moves the Fermi level in the static crystal's bands, which is crude at 10²¹ per cm³. Phonon drag and polarons are left out, and whether the crystal can be so doped or so heated isn't calculated."], "caution": "Some of these results are doubtful; see the notes after them.", "structure": {"cell": {"a": 4.481, "c": 21.853}, "sites": [["Hf", "3a", 0, 0, 0], ["Hf", "3a", 0, 0, 0.4928], ["Ru", "3a", 0, 0, 0.1245], ["Ru", "3a", 0, 0, 0.6189], ["Ru", "3a", 0, 0, 0.8731], ["Sb", "3a", 0, 0, 0.2517], ["Sb", "3a", 0, 0, 0.7433]], "relaxed_in": "r²SCAN", "starting_structure": "a calculated one from the Open Quantum Materials Database"}, "values": {"net_doping_per_cm3": [1e+18, 1e+19, 1e+20, 1e+21], "seebeck_coefficient_microvolt_per_K": {"300 K": [457, 265, 112, 32], "600 K": [519, 369, 188, 63], "900 K": [341, 358, 239, 90]}, "seebeck_coefficient_with_scattering_by_density_of_states_microvolt_per_K": {"300 K": [385, 198, 66, 11], "600 K": [474, 295, 124, 22], "900 K": [360, 320, 169, 36]}, "seebeck_coefficient_by_axis_microvolt_per_K": {"a": {"300 K": [461, 269, 115, 34], "600 K": [528, 374, 192, 65], "900 K": [358, 369, 244, 93]}, "c": {"300 K": [448, 257, 105, 27], "600 K": [500, 358, 178, 55], "900 K": [299, 334, 228, 83]}}, "conductivity_over_relaxation_time_1e18_per_ohm_m_s": {"300 K": [0.063, 0.63, 6.2, 51], "600 K": [0.075, 0.61, 6.0, 49], "900 K": [0.57, 0.88, 5.7, 47]}, "conductivity_over_relaxation_time_by_axis_1e18_per_ohm_m_s": {"a": {"300 K": [0.063, 0.64, 6.5, 57], "600 K": [0.078, 0.64, 6.3, 55], "900 K": [0.6, 0.94, 6.1, 52]}, "c": {"300 K": [0.063, 0.62, 5.6, 39], "600 K": [0.069, 0.56, 5.3, 38], "900 K": [0.51, 0.77, 4.8, 35]}}, "undoped_seebeck_coefficient_microvolt_per_K": {"600 K": 463, "900 K": 335}, "undoped_seebeck_coefficient_with_scattering_by_density_of_states_microvolt_per_K": {"600 K": 546, "900 K": 364}, "undoped_seebeck_coefficient_by_axis_microvolt_per_K": {"a": {"600 K": 486, "900 K": 354}, "c": {"600 K": 414, "900 K": 290}}, "undoped_conductivity_over_relaxation_time_1e18_per_ohm_m_s": {"600 K": 0.034, "900 K": 0.55}, "undoped_conductivity_over_relaxation_time_by_axis_1e18_per_ohm_m_s": {"a": {"600 K": 0.035, "900 K": 0.57}, "c": {"600 K": 0.032, "900 K": 0.49}}, "undoped_carriers_of_each_sign_per_cm3": {"600 K": 5e+17, "900 K": 8.6e+18}, "fermi_level_below_the_valence_band_top_eV": {"300 K": [-0.07, 0.0, 0.1, 0.36], "600 K": [-0.19, -0.08, 0.07, 0.35], "900 K": [-0.18, -0.14, 0.02, 0.33]}, "conductivity_mass_in_electron_masses": {"300 K": [0.45, 0.45, 0.46, 0.56], "600 K": [0.46, 0.46, 0.47, 0.57], "900 K": [0.49, 0.49, 0.5, 0.6]}, "seebeck_mass_in_electron_masses": {"300 K": [0.75, 0.77, 0.89, 1.1], "600 K": [0.88, 0.88, 0.93, 1.1], "900 K": [0.95, 0.95, 0.97, 1.1]}, "highest_power_factor_over_relaxation_time_1e10_W_per_m_K2_s": {"300 K": 7.8, "600 K": 24, "900 K": 43}, "doping_at_that_power_factor_per_cm3": {"300 K": 1e+20, "600 K": 3e+20, "900 K": 4e+20}, "seebeck_coefficient_at_that_power_factor_microvolt_per_K": {"300 K": 100, "600 K": 121, "900 K": 135}, "gap_of_these_bands_eV": 0.68}, "ground_state": {"method": "r²SCAN", "program": "dft", "energy_above_hull_meV_per_atom": 0, "magnetic_order": "none"}, "notes_on_the_results": {"notes": ["The undoped crystal's own electrons and holes change the coefficient by 10 μV/K or more up to 10¹⁸ per cm³ at 600 K and up to 10¹⁹ at 900 K, and the second set's often at heavier doping and lower temperature too. Those values hang on the gap, and on giving electrons and holes the same relaxation time. HSE06 gives these bands a gap of 1.05 eV.", "The bands have a gap of 0.68 eV, against a gap of 0.71 eV without spin–orbit coupling.", "Within 0.3 eV of their top, the valence bands have maxima at Γ (one valley, shared by 2 bands) and at Γ (one valley, 0.07 eV lower).", "The undoped values hang on the gap, and the coefficient above all on the assumption that electrons and holes have the same relaxation time. At 300 K the gap is too wide for the sums to give them.", "The remaining notes are on the crystal's structure and ground state.", "Without spin–orbit coupling, a narrow gap in r²SCAN of a compound of Sb, Te, Hg or Tl can be too wide as well as too narrow."]}, "run_times": {"this_property": ["r²SCAN+SOC single point with band energies, 3 runs (7 atoms, 196 k-points): from 18 s (bands at 42 k-points) to 45 s (bands at 206 k-points) on 16 vCPUs (AMD EPYC), summing to 82 s.", "r²SCAN+SOC single point with band energies (7 atoms, 196 k-points, bands at 3 k-points): 43 s on 4 vCPUs (AMD EPYC).", "BoltzTraP2, band interpolation and Boltzmann transport (7 atoms, 14 bands, 273 irreducible k-points): 24 s on 4 vCPUs (AMD EPYC).", "BoltzTraP2, band interpolation and search for valleys (7 atoms, 14 bands, 273 irreducible k-points): 22 s on 4 vCPUs (Intel Xeon).", "Together these used 28 vCPU-minutes."]}}